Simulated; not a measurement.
{"material": "A free film of hexagonal (P-3m1) La2O3 with (10-10) faces, 3 layers of cations thick, at its crystal's own lattice, bare", "series": ["A free film of hexagonal (P-3m1) La2O3 with (10-10) faces, at its crystal's own lattice, bare. What changes is the thickness."], "method": "Plane-wave PAW DFT in VASP 6.6.1, with static nuclei and a 600 eV cutoff, on a neutral periodic film of La6O9 with 14 Å of vacuum and a dipole correction. It was cut from the crystal's r²SCAN+rVV10 structure (indexed on a cell of 3.927, 3.927 and 6.079 Å at 90.0°, 90.0° and 120.0°), with a face of 3.927 × 6.079 Å at 90.0°. Energies are on a 3×1 k-mesh that is shifted off Γ. Levels are on a 4×2 one with Γ, which can miss a band's edge, and so are HSE06's energies, as differences from r²SCAN+rVV10's. One-shot HSE06 is HSE06's energy and levels on r²SCAN+rVV10's orbitals, without self-consistency. There is no vibrational energy, substrate or electrode. The learned potential PET-MAD, with an electrostatic term of ours, relaxed 172 arrangements of a face on 1 cut between the layers of cations, with the inside held, and then 26 whole films. With its steps, r²SCAN+rVV10 relaxed 4 structures, and this is the lowest that keeps the phase. The others ended +0.09, +0.09 and +0.14 eV from it. No larger cell was searched, and no other phase unless the film fell into it. Every atom was free, with no symmetry. The other functionals' values are single points on that structure and on its crystal's. By our own marks, a film keeps its phase if at most a twentieth of its middle layers' bonds break, as few are new, and as vectors they lie within 0.35 Å of the crystal's on average. A bond that moves by over 1.2 Å counts as broken.", "known_errors": ["r²SCAN+rVV10's bare surface energies, as means over Wulff shapes, against 17 measured on oxides, nearly all by calorimetry on powders: 28% off on average (our mark is 25%), and 7 are too large in size; the changes between them are 79% off (mark 50%), and 37 of 49 go the right way. This missed our marks. The measurements disagree too: monoclinic ZrO2 has 3.45 J/m² by its heat of solution (Radha et al., 2009), and 1.93 by that of adsorbing water (Drazin and Castro, 2015).", "r²SCAN+rVV10's shifts of the outer atoms, against 18 from diffraction on TiO2, Al2O3, MgO and ZnO: 64% off on average (our mark is 40%), and 12 are too large in size; 16 of 18 have the right sign. This missed our marks.", "The crystals' ionisation energies in HSE06, one-shot or self-consistent, against 9 from photoemission on oxides and GaN: 7% off on average (our mark is 10%), and 3 are too large in size; the changes between them are 71% off (mark 50%), and 24 of 27 go the right way. This missed our marks.", "A search with twice the effort, from another seed, found a lower form, by over 0.02 J/m², in 0 of 40 bare films that keep their phase. The largest gain was 0.00 J/m², or 0% of their mean surface energy.", "The records give the forms so found, but a film with no such start may have missed as much.", "In PBEsol, Quantum ESPRESSO's energies for each area differ from VASP's by 1.1% on average, in 82 of our bare films.", "On average over the 28 of our bare La2O3 films that had both, one-shot HSE06 differs from self-consistent HSE06 by 0.1% in the energy for each area, +0.13 eV (+2.4%) in the ionisation energy and +0.15 eV (+3.5%) in the gap."], "thickness_at_the_crystal's_density_nm": 1.02, "r²SCAN+rVV10_phase": "Of the 22 bonds that its middle has as cut, it has broken 0, and it has made 0 new. As vectors they lie 0.14 Å from the crystal's. The coordination there is 6.0. So it keeps its phase.", "energies": {"about": "The film's energy over that of its crystal, for the area of its two faces, so it's their mean.", "surface_energy_J_per_m2": {"r²SCAN+rVV10": 1.666, "r²SCAN": 1.454, "PBEsol": 1.403, "LDA": 1.606, "one-shot HSE06": 1.348, "HSE06": 1.348, "spread_as_percent_of_the_main_value": 19}, "the_compound's_usual_phase": "hexagonal (P-3m1)", "the_film's_energy_over_that_phase's_crystal_meV_per_cation": {"r²SCAN+rVV10": 827.3, "r²SCAN": 722.2, "PBEsol": 696.7, "LDA": 797.8, "one-shot HSE06": 669.4, "HSE06": 669.7}}, "r²SCAN+rVV10_stress": {"about": "The film's stress beyond its crystal's, as the mean of its two faces. It's positive where a face would shrink, and x is along the cell's first axis.", "surface_stress_N_per_m": {"xx": 3.14, "yy": -1.09, "xy": 0.37}}, "levels_eV": {"the_top's_vacuum_over_the_bottom's": {"r²SCAN+rVV10": -0.01, "r²SCAN": -0.01, "PBEsol": -0.01, "LDA": -0.01, "HSE06": -0.01}, "about_the_edges": "Against the vacuum beside each face. The film's own edges are its last filled and first empty levels, wherever in the film they lie. The crystal's edges are those of the bulk, placed by the mean potential at the middle layers' cations, so they leave out surface states and confinement.", "the_film's_own_edges": {"r²SCAN+rVV10": {"top": {"ionisation_energy": 4.98, "electron_affinity": 1.78}, "bottom": {"ionisation_energy": 4.99, "electron_affinity": 1.79}, "gap": 3.2}, "one-shot HSE06": {"top": {"ionisation_energy": 5.69, "electron_affinity": 1.5}, "bottom": {"ionisation_energy": 5.71, "electron_affinity": 1.51}, "gap": 4.19}, "HSE06": {"top": {"ionisation_energy": 5.6, "electron_affinity": 1.56}, "bottom": {"ionisation_energy": 5.62, "electron_affinity": 1.57}, "gap": 4.04}}, "the_crystal's_edges": {"r²SCAN+rVV10": {"top": {"ionisation_energy": 5.48, "electron_affinity": 1.24}, "bottom": {"ionisation_energy": 5.49, "electron_affinity": 1.25}, "gap": 4.23}, "one-shot HSE06": {"top": {"ionisation_energy": 6.2, "electron_affinity": 0.75}, "bottom": {"ionisation_energy": 6.21, "electron_affinity": 0.77}, "gap": 5.44}, "HSE06": {"top": {"ionisation_energy": 6.12, "electron_affinity": 0.75}, "bottom": {"ionisation_energy": 6.14, "electron_affinity": 0.77}, "gap": 5.37}}}, "r²SCAN+rVV10_structure": {"about": "Coordinations are Hoppe's effective ones, with their weighted bond lengths. An anion's charge is Bader's, with its hydrogens'. A face's anions are those down to 1.2 Å under its outer layer of cations. As cut, each layer has cations at more than one height, and the spacings are between the layers' mean heights, not between single planes.", "space_group_within_0.05_A": "P-1", "its_cut_leaves_two_like_faces": true, "the_crystal": {"coordination": 6.0, "bond_A": 2.45, "bader_charge_e": 2.08, "anions": ["2 O on 4 cations at 2.38 Å, -1.36 e", "1 O on 6 cations at 2.71 Å, -1.43 e"]}, "layers_of_cations_from_the_top": {"coordination": [4.5, 6.0, 4.5], "bond_A": [2.38, 2.442, 2.379], "bader_charge_e": [2.05, 2.08, 2.05]}, "spacings_between_them_A": [3.368, 3.368], "their_changes_from_the_crystal's_percent": [-1.0, -1.0], "each_face's_anions_and_any_foreign_ones_inside": {"top": ["1 O on 2 cations at 2.22 Å, -1.35 e", "2 O on 4 cations at 2.47 Å, -1.39 e"], "bottom": ["1 O on 2 cations at 2.22 Å, -1.35 e", "2 O on 4 cations at 2.47 Å, -1.39 e"]}, "cell_A": [[3.927, 0.0, 0.0], [0.0, 6.079, 0.0], [0.0, 0.0, 24.1]], "fractional_positions": {"O": "0.4305 0.3845 0.7106; 0.5301 0.9889 0.6284; 0.9870 0.3764 0.5992; 0.5014 0.6486 0.5444; 0.0003 0.9998 0.5000; 0.4992 0.3512 0.4557; 0.0135 0.6231 0.4008; 0.4704 0.0109 0.3717; 0.5698 0.6160 0.2894", "La": "0.9165 0.2370 0.6894; 0.0044 0.7679 0.5902; 0.4895 0.2561 0.5503; 0.5109 0.7435 0.4498; 0.9961 0.2318 0.4099; 0.0837 0.7630 0.3107"}}, "run_times": ["a crystal's r²SCAN+rVV10 relaxation in VASP, with steps from PET-MAD (5 atoms): 461 s on 8 vCPUs (AMD EPYC).", "a search of the faces with the learned potential PET-MAD, 2 runs (15 atoms): 73 to 109 s each on 16 vCPUs (AMD EPYC, Intel Xeon).", "a film's r²SCAN+rVV10 relaxation in VASP, with steps from PET-MAD, 4 runs (15 atoms): 433 to 1,043 s each on 8 vCPUs (AMD EPYC, Intel Xeon).", "a film's single points in VASP, in r²SCAN+rVV10, r²SCAN, PBEsol and the LDA, with Bader's charges by critic2 (15 atoms): 421 s on 8 vCPUs (Intel Xeon).", "a film's one-shot HSE06 single point in VASP, after one in r²SCAN+rVV10 (15 atoms): 242 s on 16 vCPUs (Intel Xeon).", "a film's HSE06 single point in VASP, after one in r²SCAN+rVV10 (15 atoms): 1,755 s on 16 vCPUs (Intel Xeon).", "a crystal's single points in VASP, in r²SCAN+rVV10, r²SCAN, PBEsol and the LDA, with Bader's charges by critic2, 2 runs (5 atoms): 144 to 186 s each on 8 vCPUs (AMD EPYC, Intel Xeon).", "a crystal's one-shot HSE06 single point in VASP, after one in r²SCAN+rVV10, 2 runs (5 atoms): 145 to 155 s each on 8 vCPUs (AMD EPYC).", "a crystal's HSE06 single point in VASP, after one in r²SCAN+rVV10, 2 runs (5 atoms): 1,448 to 1,487 s each on 16 vCPUs (AMD EPYC)."]}